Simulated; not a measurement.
{"formula": "Mg4Ta2O9", "space_group": "P-3c1", "property": "a calculation that gave no result", "of": "the paramagnet's gap, local moments and mass enhancement, from its d electrons' repulsion", "method": {"name": "DFT+DMFT, starting from the crystal as relaxed in r²SCAN", "program": "Quantum ESPRESSO 7.5", "settings": {"double_counting": "following", "kelvin": 600, "anion_u": true}, "in_general": "Dynamical mean-field theory solves open d shells' density–density repulsion by quantum Monte Carlo, without magnetic order, spin–orbit coupling or correlations between atoms. It starts from DFT, with a fixed U lowering anions' p levels. U is from linear response (±0.5 eV), and J 70% of the atom's. Gaps are mostly within 1 eV of measurement (Fe₂O₃'s is nearly doubled), γ within about threefold. Some Mott insulators stay metallic. Its bands are r²SCAN's, or PBEsol's if that loop fails, lets a d count run away or loses a high spin. In our tests its gaps on r²SCAN's and PBEsol's bands differed by up to about 0.8 eV, either way. On r²SCAN's its γ was lower in 9 of 10 metals, typically by 15%, and so further below measurement in 8. On r²SCAN's bands over a third of the high-spin oxides of Mn, Fe and Co didn't settle, and so got no values. On PBEsol's, the fluoride MnF₂'s gap is 2 to 4 eV too narrow. Quantum ESPRESSO gives the bands and U. TRIQS gives the orbitals and lattice sums, and w2dynamics the Monte Carlo, which TRIQS repeats. Our own scripts run the loop, fit the self-energy, and derive gaps, masses and γ."}, "notes": ["Its times may leave out other runs that it had begun."], "structure": {"cell": {"a": 5.155, "c": 14.029}, "sites": [["Mg", "4d", "1/3", "2/3", 0.0162], ["Mg", "4d", "1/3", "2/3", 0.3094], ["Ta", "4c", 0, 0, 0.1427], ["O", "6f", 0.2885, 0, 0.25], ["O", "12g", 0.0287, 0.3467, 0.9153]], "relaxed_in": "r²SCAN", "starting_structure": "a measured one from the Crystallography Open Database"}, "notes_on_the_results": {"notes": ["In PBEsol without spin, the d shell of Ta has under 0.25 states in the nearest 1.5 eV of the filled bands or of the empty ones. That is this method's cut-off, so it finds no open shell to correlate."]}, "run_times": {"this_calculation": ["Quantum ESPRESSO, PBEsol ground state with its orbital projections (30 atoms): 32 s on 16 vCPUs (AMD EPYC)."]}}